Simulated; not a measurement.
{"formula": "Na2Cu2US4", "space_group": "C2/m", "property": "magnetic ground state among collinear orders", "method": {"name": "r²SCAN", "program": "dft", "known_error": "On compounds of Ce, Yb and the actinides in our tests, it told rightly whether a magnet has a net moment or is an antiferromagnet in 29 of 41, and gave moments to 30 of 43 that have no magnetic order. Its competing phases and elements may have used any of our builds. Put on one zero, their energies agreed within 0.13 meV per atom in nine of ten, but about one magnetic run in fifty ended in another state."}, "notes": ["The moments are spins alone, and a site's is that within a sphere whose radius is about 0.4 of its atom's shortest bond.", "A label such as S1 counts that element's sites, in the structure's order.", "The values with spin–orbit coupling rest on a further run, with no atom moved and the spins started along c. All the others leave it out. A small change in an actinide's spin doesn't show that the coupling matters little.", "A partly filled 5f shell has several states in r²SCAN, and a calculation can end in one that is up to 0.1 eV per atom above the lowest, with another gap and another ranking of the magnetic orders.", "The moments on uranium are the spins alone, without the orbital moment, which opposes the spin and is usually as large or larger. The real moments on uranium, and their order, may be quite different, or they may vanish.", "r²SCAN puts the filled 5f levels of uranium too high and the empty ones too low, so the real gap may be much wider than r²SCAN's.", "With spin–orbit coupling a gap in r²SCAN is usually too narrow, so it needn't be nearer the real one than the gap without."], "caution": "Some of these results are doubtful; see the notes after them.", "values": {"magnetic_order": "antiferromagnetic", "kind_of_order_is_decided_in_this_method": false, "net_moment_μB_per_formula_unit": 0.0, "site_moments_μB": {"U": [1.93, -1.93], "S1": [0.03, -0.03]}, "with_spin_orbit": {"sizes_of_spin_moments_μB": {"U": 1.78}}, "without_it_on_the_same_k_points": {"sizes_of_spin_moments_μB": {"U": 1.93}}}, "structure": {"cell": {"a": 14.068, "b": 3.875, "c": 7.25, "beta": 114.23}, "sites": [["Na", "4i", 0.1338, 0, 0.5652], ["Cu", "4i", 0.3166, 0, 0.0119], ["U", "2a", 0, 0, 0], ["S", "4i", 0.2101, 0, 0.1964], ["S", "4i", 0.4864, 0, 0.252]], "relaxed_in": "r²SCAN", "starting_structure": "a calculated one from the Alexandria database"}, "ground_state": {"method": "r²SCAN", "program": "dft", "energy_above_hull_meV_per_atom": 8}, "notes_on_the_results": {"notes": ["By their coarse meshes of k-points, the list's energies can be several meV off.", "The magnetic order is undecided, since the lowest states are too close to rank with confidence. One of them has a net moment of 2.0 μB per formula unit, and the values are for another. Spins are parallel out to 3.88 Å, and opposed in all of the U–U pairs at 7.25 Å and in all at 7.30 Å.", "This is the lowest state found from 11 collinear starts. The list's distances and energies, per U, are from rougher runs with fewer k-points, on the structure relaxed from parallel spins. With the full k-points, and relaxed only where that promised a gain, this state lies 0.5 meV per U below parallel spins. Relaxing this order promised next to no gain, so its structure is the one to which the parallel start relaxed. The gap depends on the order: in r²SCAN and on the same k-points, another state, with a net moment of 2.0 μB per formula unit, has a gap that is 0.19 eV narrower. The list leaves out further states, from −0.2 up."]}}